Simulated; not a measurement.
{"formula": "La3Cu2Zn", "space_group": "P4/mmm", "property": "electric field gradients and quadrupole couplings", "method": {"name": "r²SCAN", "program": "dft", "known_error": "In our tests on 74 crystals, 83 quadrupole couplings of various elements lay typically 10% from the measured ones, and within 25% four times in five, though small ones can be far off."}, "notes": ["The gradients are for atoms at rest. Vzz is the tensor's principal value of largest size. A coupling is the size of eQVzz/h, for the isotope's tabulated quadrupole moment Q (Stone, IAEA, INDC(NDS)-0833, 2021). A site's number counts its element's sites in the structure's order."], "caution": "Some of these results are doubtful; see the notes after them.", "structure": {"cell": {"a": 3.686, "c": 11.027}, "sites": [["La", "1a", 0, 0, 0], ["La", "2g", 0, 0, 0.3273], ["Cu", "2h", 0.5, 0.5, 0.1649], ["Zn", "1d", 0.5, 0.5, 0.5]], "relaxed_in": "r²SCAN", "starting_structure": "a calculated one from the Alexandria database"}, "values": {"sites": {"La1": {"Vzz_1e21_V_per_m2": 0.88, "asymmetry": 0.0, "isotope": "139La", "quadrupole_coupling_size_MHz": 4.39, "highest_NQR_line_MHz": 0.942}, "La2": {"Vzz_1e21_V_per_m2": 0.6, "asymmetry": 0.0, "isotope": "139La", "quadrupole_coupling_size_MHz": 2.99, "highest_NQR_line_MHz": 0.64}, "Cu": {"Vzz_1e21_V_per_m2": -0.09, "asymmetry": 0.0, "Vzz_axis": "along c", "isotope": "63Cu", "quadrupole_coupling_size_MHz": 0.504, "highest_NQR_line_MHz": 0.252}, "Zn": {"Vzz_1e21_V_per_m2": 0.04}}}, "ground_state": {"method": "r²SCAN", "program": "dft", "energy_above_hull_meV_per_atom": 39, "magnetic_order": "none"}, "notes_on_the_results": {"notes": ["At Cu, a coarser mesh of k-points changes the gradient by 39%.", "By Löwdin's projections, Cu's d orbitals hold 9.70 electrons, and dxy + dx²−y² − (dxz + dyz)/2 − dz² is 0.00, with z along the axis of Vzz. These counts move charge from anions to cations, so they compare only between sites with like neighbours, and to about 0.03 electron. A positive imbalance makes Vzz more positive, but uneven p orbitals, which aren't counted, often outweigh it.", "At La1, La2 and Zn, a coarser mesh of k-points may change the gradient by up to a quarter, or by 0.04 × 10²¹ V/m² where it is small.", "At Zn the asymmetry comes out as 0.00, and 67Zn's coupling and highest NQR line as 0.117 and 0.035 MHz. Only Vzz is given as a value, and it shows only that the gradient is near zero, since in a metal so small a one may be mostly the k-mesh's noise."]}, "run_times": {"this_property": ["r²SCAN single point with electric field gradients (6 atoms, 2,560 k-points): 14 s on 16 vCPUs (AMD EPYC).", "r²SCAN single point with electric field gradients (6 atoms, 1,152 k-points): 31 s on 4 vCPUs (AMD EPYC).", "r²SCAN single point (6 atoms, 588 k-points): 18 s on 4 vCPUs (AMD EPYC).", "Together these used 7.0 vCPU-minutes."]}}